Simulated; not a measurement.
{"formula": "Sr3ScP3", "space_group": "P2_1/c", "property": "band gap", "method": {"name": "HSE06, without phonons or spin–orbit coupling, but for the values that name the coupling", "program": "dft", "known_error": "In our tests on 150 semiconductors to which it gave 1 to 4 eV, HSE06 missed the measured gap by 0.3 eV on average, and was up to about 1 eV too narrow in ionic ones."}, "notes": ["HSE06's band edges were sought on its k-mesh, at points where the ground state's bands lie at or near their edges, and where its own levels pointed to a narrower gap. So a place that symmetry doesn't fix is usually taken from those bands, and is only rough.", "Coordinates of k are in the reciprocal axes of the conventional cell."], "caution": "The crystal's structure or ground state is in some doubt; see the notes after the results.", "values": {"band_gap_eV": 2.35, "gap_type": "indirect, but nearly direct", "valence_top_at": "near k = (0, 0.42, 0)", "conduction_bottom_at": "zone-boundary point k = (0, 0.5, 0)", "least_direct_gap_eV": 2.36, "least_direct_gap_at": "near k = (0.02, 0.45, −0.04)", "band_gap_with_spin_orbit_eV": 2.35}, "structure": {"cell": {"a": 8.717, "b": 7.664, "c": 12.157, "beta": 96.72}, "sites": [["Sr", "4e", 0.0901, 0.1666, 0.1269], ["Sr", "4e", 0.3125, 0.7356, 0.79], ["Sr", "4e", 0.4008, 0.2336, 0.9201], ["Sc", "4e", 0.1716, 0.5882, 0.0486], ["P", "4e", 0.0842, 0.0584, 0.3644], ["P", "4e", 0.2584, 0.6068, 0.5131], ["P", "4e", 0.3805, 0.0766, 0.6636]], "relaxed_in": "r²SCAN+rVV10", "starting_structure": "a calculated one from the Alexandria database"}, "ground_state": {"method": "r²SCAN+rVV10", "program": "dft", "energy_above_hull_meV_per_atom": 33, "band_gap_eV": 1.89, "magnetic_order": "none"}, "notes_on_the_results": {"notes": ["At their nearest, the two edges' k-points lie 0.07 Å⁻¹ apart.", "Spin–orbit coupling doesn't change the gap in r²SCAN on this structure, and so is taken not to change HSE06's.", "The remaining notes are on the crystal's structure and ground state.", "The crystal lies 33 meV per atom above another structure of this formula, one built by analogy with a form of Sr₃InP₃, in space group Pnma."]}, "run_times": {"this_property": ["HSE06 single point with band energies (28 atoms, 12 k-points, bands at 8 k-points): 24 s on 32 vCPUs (AMD EPYC).", "r²SCAN single point (28 atoms, 18 k-points): 25 s on 4 vCPUs (Intel Xeon).", "r²SCAN single point (28 atoms, 48 k-points): 15 s on 16 vCPUs (AMD EPYC).", "r²SCAN single point with band energies, 3 runs (28 atoms, 18 k-points): from 14 s (bands at 24 k-points) to 28 s (bands at 58 k-points) on 16 vCPUs (AMD EPYC), summing to 57 s.", "r²SCAN+SOC single point with band energies (28 atoms, 18 k-points, with a search for the band edges over many further k-points): 45 s on 16 vCPUs (AMD EPYC).", "Together these used 46 vCPU-minutes.", "Of these, the runs added for a study of the band edges with spin–orbit coupling (methods run: r²SCAN, r²SCAN+SOC) used 33 vCPU-minutes.", "A calculation may also rest on runs that weren't added for it."]}}